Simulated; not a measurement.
{"formula": "Cs2AgCrCl6", "space_group": "P-3m1", "property": "relaxed structure and formation energy", "method": {"name": "r²SCAN+U+rVV10 (U = 1 eV on Cr)", "program": "dft", "known_error": "On oxides and halides with a U in our tests, it missed measured formation enthalpies by 0.03 eV per atom and volumes by 2% on average. Its competing phases and elements may have used any of our builds. Put on one zero, their energies agreed within 0.13 meV per atom in nine of ten, but about one magnetic run in fifty ended in another state."}, "notes": ["A learned potential took the relaxation's first steps, and DFT finished it. No distortion of lower symmetry was looked for, except any that an order of spins or orbitals brings, so the crystal may be unstable against one.", "The hull is built from a list of measured and predicted phases of these elements, in the same method. Most of those were relaxed by a learned potential and then loosely by DFT, which in a few left the potential's cell as it was.", "The energies of the metals with a U, and of O₂, F₂ and Cl₂, each have a shift that is fitted to measured formation enthalpies.", "The formation energy is relative to bcc Cs, fcc Ag, Cr's fitted energy and Cl₂'s fitted energy.", "Its gap is called direct or indirect in the zone of the magnetic cell, which is twice as large as the crystal's primitive cell and folds its bands.", "In our tests on five chlorides and bromides, the gap in r²SCAN with a U was up to 1.5 eV too narrow.", "r²SCAN+U+rVV10 can choose the wrong magnetic order, or give one to a crystal that really has none."], "values": {"formation_energy_eV_per_atom": -1.675, "energy_above_hull_meV_per_atom": 15, "band_gap_eV": 1.89, "gap_is_direct": true, "least_direct_gap_eV": 1.89, "density_g_per_cm3": 3.83, "volume_Å3_per_atom": 27.69, "magnetic_order": "antiferromagnetic", "kind_of_order_is_decided_in_this_method": true, "net_moment_μB_per_formula_unit": 0.0, "dimensions_of_bonding": 3, "is_polar": false, "nearest_neighbours_Å": {"Cr–Cl": 2.38, "Ag–Cl": 2.69, "Cs–Cl": 3.56}, "neighbours": {"Cs": "12 Cl (6 at 3.56, 3 at 3.67 and 3 at 3.98 Å) [CsCl₁₂ anticuboctahedron]", "Ag": "6 Cl at 2.69 Å [AgCl₆ octahedron, angles 79 to 101°]", "Cr": "6 Cl at 2.38 Å [CrCl₆ octahedron]", "Cl": "1 Cr at 2.38 Å, 1 Ag at 2.69 Å (Cr–Cl–Ag 77°) and 4 Cs (2 at 3.56, 1 at 3.67 and 1 at 3.98 Å)"}, "shortest_distances_of_other_pairs_Å": {"Ag–Cr": 3.17}, "lowest_mixture_of_other_formulas": [{"formula": "Cs3Cr2Cl9", "space_group": "P6_3/mmc", "share_of_atoms": 0.7, "formation_energy_eV_per_atom": -1.889, "structure_is_from": "the Materials Project"}, {"formula": "CsAgCl2", "space_group": "Cmcm", "share_of_atoms": 0.2, "formation_energy_eV_per_atom": -1.462, "structure_is_from": "the Materials Project"}, {"formula": "AgCl", "space_group": "Fm-3m", "share_of_atoms": 0.1, "formation_energy_eV_per_atom": -0.617, "structure_is_from": "the Materials Project"}], "energy_above_that_mixture_meV_per_atom": 1}, "structure": {"cell": {"a": 7.096, "c": 6.349}, "sites": [["Cs", "2d", "1/3", "2/3", 0.24], ["Ag", "1a", 0, 0, 0], ["Cr", "1b", 0, 0, 0.5], ["Cl", "6i", 0.1604, 0.8396, 0.7108]], "relaxed_in": "r²SCAN+U+rVV10 (U = 1 eV on Cr)", "before_relaxation": {"source": "a calculated one, made by putting other elements into a structure from the Materials Project or the Crystallography Open Database and relaxing it with the learned potential PET-OMat", "space_group": "P-3m1", "cell": {"a": 7.417, "c": 6.627}, "sites": [["Cs", "2d", "1/3", "2/3", 0.2788], ["Ag", "1a", 0, 0, 0], ["Cr", "1b", 0, 0, 0.5], ["Cl", "6i", 0.152, 0.848, 0.7061]]}}, "notes_on_the_results": {"notes": ["Through its 6 Cl, Ag shares faces with 2 Cr. Through its 6 Cl, Cr shares faces with 2 Ag. That count leaves out Cs.", "The crystal lies 15 meV per atom above another structure of this formula, one from our own calculations in space group R-3m. That structure has a formation energy of −1.690 eV per atom and 27.3 Å³ per atom, and is listed with 20 atoms in its primitive cell. On its own mesh of k-points, that structure's gap is 1.8 eV in r²SCAN+U+rVV10 (a full calculation may find another magnetic order, and a gap that differs by about 1 eV).", "Occupations of the d shells' natural orbitals, out of 1 for each spin, with U = 1 eV on Cr: Cr, majority 0.99 × 3, 0.37 × 2 and minority 0.25 × 2, 0.08 × 3."]}, "run_times": {"relaxation_and_ground_state": ["r²SCAN+U+rVV10 single point, 7 runs: from 9 s (10 atoms, 3×3×3 k-mesh, light settings) to 30 s (20 atoms, 18 k-points, spin-polarised, light settings) on 4 vCPUs (Intel Xeon), summing to 2.2 min.", "r²SCAN+U+rVV10 single point, 5 runs (spin-polarised): from 9 s (20 atoms, 18 k-points, light settings) to 66 s (20 atoms, 108 k-points) on 16 vCPUs (Intel Xeon), summing to 1.8 min.", "r²SCAN+U+rVV10 relaxation (10 atoms, 48 k-points, spin-polarised, 6 steps): 10 s on 16 vCPUs (Intel Xeon).", "r²SCAN+U+rVV10 single point with band energies, 2 runs (20 atoms, 108 k-points, spin-polarised): 49 s (bands at 46 k-points) and 2.4 min (bands at 30 k-points) on 16 vCPUs (Intel Xeon).", "Together these used 91 vCPU-minutes."]}}